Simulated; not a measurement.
{"material": "amorphous Ge₄₈Se₅₂", "family": "infrared chalcogenide glasses", "design": {"base": "Ge", "second": "Se", "second_percent": 52, "third": null, "third_percent": 0, "fourth": null, "fourth_percent": 0}, "nominal_atomic_percent": {"Ge": 48.0, "Se": 52.0}, "method": "One cell of this glass, which learned potentials quenched from the melt and DFT then relaxed. One cell's values scatter about the glass's. The melts were cooled under a load, which was chosen to bring six trial glasses near their measured densities. So fast a quench leaves more disorder than a real glass has, and the composition may really crystallise or unmix. VASP then calculated the cells in r²SCAN+rVV10 at one k-point, without spin. A cell counts as relaxed if no force is over 0.15 eV/Å. A learned potential proposes how the ions follow a strain or a field, and directions in which it slides are pinned. That can leave one cell's modulus a fifth too high. The moduli are Voigt's averages, an upper bound. Neighbours are counted within 0.4 Å of the sum of their covalent radii but not across four-membered rings, and their means are over the atoms. The mean bond length averages each kind of bond's median. The formation energy is from the elements' crystals and molecules, whose runs had their own cutoff and k-meshes, with no correction. The electrons' responses are plain r²SCAN's. The spectrum is of independent electrons on a finer mesh, with the empty bands raised by HSE06's shift. Tauc's line is fitted where α is 100,000 to 400,000 per cm. The index is at 1550 nm, from that spectrum alone. The index leaves out the defects' absorption, below the Tauc gap or under 0.25 eV in r²SCAN. A nearly gapless cell's index can be a fifth from the others'.", "check_against_measurements": {"summary": "Against measurements on chalcogenide films and glasses, this method's mean error, and its root-mean-square error in a change, were: density 3% low and 4% (32 cases, and 1 with no value); Young's modulus 14% low and 20% (32 cases); index 7% high and 11% (18 cases); dielectric constant κ 4% high and 24% (8 cases, and 2 with no value); Tauc gap 22% low and 29% (27 cases). Over amorphous materials of all sorts, they were 1% high and 2% for 50 bond lengths, and 1% high and 13% for 53 coordination numbers. Between like materials the Tauc gap did no better than predicting no change. There were too few cases to judge dielectric constant κ. No formation energy or thermal conductivity was compared.", "properties": {"density": {"bar": "met", "least_change_taken_as_resolved": "10%"}, "Young's modulus": {"bar": "missed, with an error in a change of 20%, against a bar of 13% and 44% for predicting no change", "least_change_taken_as_resolved": "22%"}, "refractive index": {"bar": "missed, with an error in a change of 11%, against a bar of 3.5% and 22% for predicting no change", "least_change_taken_as_resolved": "13%"}, "mean bond length": {"bar": "missed, with an error in a change of 2.7% among films, against a bar of 2% and 22% for predicting no change", "least_change_taken_as_resolved": "4%"}, "mean coordination number": {"bar": "missed, with an error in a change of 13% (15% among films), against a bar of 10% and 69% for predicting no change", "least_change_taken_as_resolved": "17%"}}, "failed": {"Tauc gap, between like materials": "an error in a change of 29%, against a bar of 9% and 24% for predicting no change"}}, "atoms_in_the_cell": {"Ge": 48, "Se": 52}, "density_g_per_cm3": 4.836, "youngs_modulus_gpa": 28.562, "mean_coordination": 2.96, "mean_bond_length_angstrom": 2.517, "formation_energy_ev_per_atom": -0.136, "refractive_index": 3.494, "tauc_gap_ev": 1.133, "bulk_modulus_gpa": 23.324, "shear_modulus_gpa": 11.02, "hse06_gap_between_levels_at_gamma_ev": 0.478, "failures": ["It gave no response to a field. Its gap in r²SCAN is under 0.25 eV, which is too narrow for a finite field."], "structure_from_the_learned_potential": {"cubic_cell_side_angstrom": 13.779, "positions_angstrom": {"Ge": [[3.757, 12.737, 5.897], [4.328, 6.8, 4.93], [7.046, 5.199, 1.707], [12.02, 12.693, 1.925], [1.606, 11.202, 9.572], [10.097, 11.856, 10.53], [10.601, 10.598, 2.352], [2.386, 5.88, 11.593], [2.726, 9.038, 13.269], [7.919, 10.753, 11.008], [7.712, 8.036, 4.584], [9.035, 3.473, 4.405], [7.133, 7.673, 13.2], [12.345, 4.952, 7.517], [11.81, 2.321, 10.175], [1.453, 3.547, 8.879], [5.751, 4.72, 9.933], [8.654, 11.85, 6.169], [6.089, 5.22, 6.488], [13.424, 4.105, 10.467], [8.13, 2.949, 8.178], [11.541, 8.609, 6.287], [13.647, 0.625, 7.775], [7.451, 1.679, 1.787], [1.284, 5.02, 3.578], [11.163, 0.907, 5.216], [2.173, 1.632, 3.46], [12.059, 9.246, 3.838], [4.454, 13.048, 13.497], [8.171, 9.977, 2.837], [5.461, 13.03, 9.134], [9.462, 7.36, 0.276], [11.774, 11.149, 7.709], [10.448, 4.322, 1.119], [10.333, 13.549, 12.31], [3.041, 13.31, 9.774], [8.542, 6.672, 8.852], [6.907, 11.926, 12.998], [12.868, 2.738, 1.493], [12.877, 8.208, 13.679], [1.479, 8.326, 2.651], [4.46, 9.156, 10.088], [2.988, 12.532, 1.927], [5.391, 2.155, 11.706], [4.18, 5.042, 1.35], [0.572, 12.443, 2.919], [5.059, 11.046, 4.511], [13.755, 11.633, 11.772]], "Se": [[10.999, 12.107, 5.219], [8.712, 1.263, 5.421], [0.625, 0.337, 4.696], [4.961, 7.133, 2.639], [11.925, 10.326, 10.611], [0.613, 4.014, 6.738], [5.514, 3.25, 7.86], [4.163, 0.258, 3.581], [10.18, 13.0, 8.48], [8.543, 4.887, 6.537], [0.361, 11.976, 7.502], [6.903, 0.391, 10.649], [6.872, 9.847, 0.713], [8.264, 3.44, 0.21], [1.62, 8.07, 11.236], [3.72, 10.88, 11.856], [1.763, 5.71, 1.38], [1.453, 1.669, 1.265], [0.706, 4.398, 12.505], [8.336, 4.583, 10.205], [12.817, 7.468, 2.342], [3.049, 3.627, 4.387], [11.042, 2.919, 7.98], [8.775, 13.11, 0.266], [10.917, 5.852, 12.981], [5.296, 1.638, 0.413], [8.396, 8.426, 11.135], [10.71, 9.527, 0.14], [11.521, 6.178, 5.708], [9.37, 6.249, 2.48], [13.266, 0.484, 10.264], [11.146, 1.058, 2.57], [2.38, 1.351, 8.166], [3.175, 10.01, 8.169], [3.191, 0.782, 11.831], [1.561, 7.035, 4.866], [12.47, 13.358, 13.396], [7.232, 11.973, 3.751], [3.86, 10.381, 2.557], [10.027, 2.052, 11.689], [5.598, 8.996, 5.681], [4.429, 5.959, 12.761], [6.456, 10.779, 9.116], [9.076, 9.195, 6.378], [12.656, 6.147, 9.522], [13.009, 3.881, 3.685], [5.859, 13.637, 6.881], [0.429, 10.364, 4.199], [0.593, 10.338, 0.144], [6.684, 3.598, 3.582], [2.959, 5.305, 9.322], [6.075, 6.857, 8.415]]}}, "structure_relaxed_by_dft": {"cubic_cell_side_angstrom": 13.763, "positions_angstrom": {"Ge": [[3.793, 12.766, 5.843], [4.3, 6.875, 5.05], [7.011, 5.123, 1.692], [12.012, 12.636, 1.903], [1.618, 11.129, 9.548], [10.144, 11.945, 10.483], [10.597, 10.551, 2.338], [2.337, 5.889, 11.599], [2.694, 9.051, 13.299], [7.971, 10.803, 10.922], [7.782, 8.083, 4.725], [9.031, 3.519, 4.509], [7.092, 7.721, 12.941], [12.278, 4.981, 7.461], [11.732, 2.368, 10.131], [1.377, 3.52, 8.908], [5.709, 4.797, 10.143], [8.684, 12.07, 6.066], [5.692, 4.849, 6.637], [13.3, 4.187, 10.452], [8.098, 2.886, 8.418], [11.608, 8.49, 6.274], [13.594, 0.63, 7.766], [7.506, 1.576, 1.965], [1.255, 4.939, 3.601], [11.312, 1.007, 5.184], [2.18, 1.571, 3.341], [12.061, 9.196, 3.816], [4.538, 13.001, 13.447], [8.169, 9.967, 2.848], [5.476, 13.058, 9.056], [9.339, 7.344, 0.249], [11.741, 11.175, 7.537], [10.49, 4.369, 1.23], [10.284, 13.587, 12.296], [3.054, 13.292, 9.754], [8.447, 6.624, 8.694], [6.912, 11.867, 12.967], [12.852, 2.718, 1.434], [12.787, 8.164, 13.595], [1.469, 8.225, 2.623], [4.52, 9.175, 10.038], [3.062, 12.418, 1.855], [5.562, 2.172, 11.729], [4.147, 4.963, 1.444], [0.607, 12.329, 2.788], [5.111, 11.073, 4.497], [0.029, 11.74, 11.764]], "Se": [[11.094, 12.217, 5.158], [8.832, 1.24, 5.427], [0.684, 0.222, 4.584], [4.975, 7.044, 2.736], [11.941, 10.41, 10.653], [0.577, 4.014, 6.729], [5.482, 3.024, 8.366], [4.196, 0.21, 3.462], [10.189, 13.042, 8.382], [8.223, 4.781, 6.614], [0.396, 11.983, 7.493], [6.977, 0.364, 10.604], [6.858, 9.788, 0.65], [8.341, 3.326, 0.343], [1.654, 8.119, 11.218], [3.7, 10.919, 11.892], [1.75, 5.654, 1.413], [1.45, 1.656, 1.145], [0.6, 4.48, 12.497], [8.334, 4.678, 10.275], [12.79, 7.445, 2.281], [3.051, 3.523, 4.348], [10.95, 2.993, 7.938], [8.73, 13.104, 0.272], [10.854, 5.834, 12.989], [5.415, 1.55, 0.433], [8.552, 8.499, 11.027], [10.65, 9.515, 0.111], [11.319, 6.097, 5.642], [9.238, 6.288, 2.477], [13.236, 0.556, 10.26], [11.16, 1.034, 2.548], [2.327, 1.343, 8.139], [3.24, 10.061, 8.091], [3.356, 0.816, 11.817], [1.51, 6.966, 4.864], [12.423, 13.351, 13.386], [7.214, 12.025, 3.623], [3.895, 10.296, 2.566], [9.992, 2.118, 11.708], [5.675, 9.101, 5.734], [4.335, 5.946, 12.847], [6.446, 10.779, 9.069], [9.176, 9.347, 6.392], [12.63, 6.241, 9.439], [12.967, 3.792, 3.683], [5.944, 13.64, 6.805], [0.459, 10.344, 4.183], [0.51, 10.334, 0.102], [6.684, 3.543, 3.608], [2.908, 5.285, 9.332], [5.935, 6.784, 8.338]]}}, "run_times": ["melt and quench on a learned NEP in LAMMPS, and an anneal on PET-MAD-S 1.6, 6 runs (100 atoms): 841 to 1,242 s each on 4 vCPUs (AMD EPYC, Intel Xeon).", "r²SCAN+rVV10 relaxation in VASP, 6 runs (100 atoms): 510 to 1,017 s each on 16 vCPUs (AMD EPYC, Intel Xeon).", "r²SCAN response to a field in VASP, 3 runs (100 atoms): 1,156 to 1,528 s each on 16 vCPUs (AMD EPYC, Intel Xeon).", "r²SCAN+rVV10 force constants in VASP, 3 runs (100 atoms): 444 to 748 s each on 16 vCPUs (AMD EPYC).", "r²SCAN+rVV10 elastic constants in VASP, 6 runs (100 atoms): 583 to 904 s each on 16 vCPUs (AMD EPYC, Intel Xeon).", "HSE06 levels in VASP, 4 runs (100 atoms): 135 to 229 s each on 16 vCPUs (AMD EPYC, Intel Xeon).", "r²SCAN optical spectrum in VASP, 4 runs (100 atoms): 331 to 587 s each on 16 vCPUs (AMD EPYC, Intel Xeon).", "r²SCAN response to a field in VASP, with no result: 46 s on 16 vCPUs (Intel Xeon)."]}